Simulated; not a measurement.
{"formula": "Tl5PSe4Cl2", "space_group": "Amm2", "property": "orbital make-up of the electronic states", "method": {"name": "r²SCAN+rVV10, with Löwdin's projections of the states", "program": "our DFT code", "known_error": "In our tests on 61 crystals, our DFT code and VASP agreed within 0.05 eV on a centre and 1 point on a share nine times in ten, but another choice of orbitals often changes a share by 10 to 60% of itself, and typically moves a centre by 0.1 eV, or by 0.3 for an early metal's d and 0.7 for a metal's p."}, "notes": ["Our DFT code projects the states on free atoms' orbitals, made orthogonal by Löwdin's method, and our own script averages over energy, so counts and shares are approximate.", "A shell's centre is the mean energy of the middle 80% of its filled states, over all its element's atoms, and its marks are the means around their 10% and 90% points. Its count includes its share of the bonds, so a formally empty shell has one too.", "Energies are from the valence-band top, and states are counted down to −17 eV. A shell may have gaps between its marks, so its centre is a mean and needn't be a level. Weight in a distant band can pull a mark far out, and the centre too.", "The shares of the highest filled and the lowest empty state are means over any states that are degenerate with them. Those within 0.3 eV can differ, since a flatter band nearby can outweigh that state.", "The rest of the states lies in shells that aren't named, such as most elements' outer s, or in no orbital, as between the atoms.", "These states are calculated without spin–orbit coupling, which would split Se 4p and Tl 6p.", "The remaining notes are on the crystal's structure and ground state.", "Without spin–orbit coupling, a narrow gap in r²SCAN+rVV10 of a compound of Sb, Te, Hg or Tl can be too wide as well as too narrow.", "With spin–orbit coupling a gap in r²SCAN+rVV10 is usually too narrow, so it needn't be nearer the real one than the gap without."], "caution": "The crystal's structure or ground state is in some doubt; see the notes after the results.", "structure": {"cell": {"a": 9.558, "b": 9.688, "c": 7.843}, "sites": [["Tl", "2a", 0, 0, 0], ["Tl", "8f", 0.2515, 0.1815, 0.422], ["P", "2b", 0.5, 0, -0.0229], ["Se", "4c", 0.3087, 0, 0.8175], ["Se", "4e", 0.5, 0.1884, 0.1359], ["Cl", "4d", 0, 0.2925, 0.1909]], "relaxed_in": "r²SCAN+rVV10", "starting_structure": "a calculated one from the Alexandria database"}, "values": {"filled_shells": {"Tl 6s": {"electrons_per_atom": 1.9, "centre_eV": -4.41, "lower_mark_eV": -6.0, "upper_mark_eV": -1.0}, "Tl 6p": {"electrons_per_atom": 0.9, "centre_eV": null, "lower_mark_eV": null, "upper_mark_eV": -1.0}, "P 3p": {"electrons_per_atom": 3.0, "centre_eV": null, "lower_mark_eV": null, "upper_mark_eV": -3.8}, "Se 4p": {"electrons_per_atom": 4.4, "centre_eV": -2.25, "lower_mark_eV": -6.0, "upper_mark_eV": -0.5}, "Cl 3p": {"electrons_per_atom": 5.4, "centre_eV": -2.67, "lower_mark_eV": -4.5, "upper_mark_eV": -1.5}}, "shares_within_0.3_eV_of_the_valence_band_top_percent": {"Se 4p": 71, "Tl 6s": 16, "Cl 3p": 8, "Tl 6p": 4, "the rest": 1}, "shares_within_0.3_eV_of_the_conduction_band_bottom_percent": {"Tl 6p": 50, "Se 4p": 24, "Tl 6s": 4, "P 3p": 2, "Cl 3p": 1, "the rest": 18}, "shares_of_the_highest_filled_state_percent": {"Se 4p": 52, "Tl 6s": 27, "Cl 3p": 18, "Tl 6p": 2, "the rest": 1}, "shares_of_the_lowest_empty_state_percent": {"Tl 6p": 48, "Se 4p": 26, "Tl 6s": 5, "the rest": 21}}, "ground_state": {"method": "r²SCAN+rVV10", "program": "our DFT code", "energy_above_hull_meV_per_atom": 44, "magnetic_order": "none"}, "notes_on_the_results": {"notes": ["Part of Tl 6p lies far down, among the s bands, which pull its lower mark down to −13.9 eV, and can pull its centre too, which comes out at −4.18 eV, so neither is given as a value.", "Part of P 3p lies far down, among the s bands, which pull its lower mark down to −13.0 eV, and can pull its centre too, which comes out at −6.52 eV, so neither is given as a value.", "The remaining notes are on the crystal's structure and ground state.", "The crystal's relaxation moved far from the starting structure."]}, "run_times": {"this_property": ["Our DFT code, r²SCAN+rVV10 single point with density of states (12 atoms, 48 k-points, 486-point k-mesh for the density of states): 60 s on 16 vCPUs (Intel Xeon)."]}}